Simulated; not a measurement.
{"formula": "Ca3Cu2Br8", "space_group": "C2/m", "property": "effective masses", "method": {"name": "r²SCAN+rVV10 without spin–orbit coupling or phonons, as the bare bands' conductivity masses, averaged over each edge's carriers at 300 K", "program": "The DFT code and BoltzTraP2 26.3.1", "known_error": "We have no test on bands as narrow as its holes', whose masses depend strongly on the functional, and whose real carriers often hop as small polarons, while in our tests the electrons' masses of 12 semiconductors were 8% off HSE06's."}, "notes": ["The layers lie in the bc plane.", "A carrier's mass is the harmonic mean over directions.", "The distance to the next band is the least at one k-point, among the states within 0.1 eV of the edge.", "Values are capped at 50 mₑ. A heavier mass is only rough, and the interpolation's noise can make it far too light.", "Coordinates of k are in the reciprocal axes of the conventional cell.", "The remaining notes are on the crystal's structure and ground state.", "r²SCAN binds monovalent Cu in halides too weakly against divalent Cu and the metal, by 0.3 to 0.5 eV for each Cu atom in our tests against measurement. So it makes the real CuCl, CuBr and CuI unstable, and halides with less Cu too stable.", "r²SCAN+rVV10 puts Cu's and Ag's filled d levels too high, so such a compound's gap is typically 1 to 2 eV too narrow, and can close."], "structure": {"cell": {"a": 13.583, "b": 8.284, "c": 7.151, "beta": 110.53}, "sites": [["Ca", "2a", 0, 0, 0], ["Ca", "4h", 0, 0.256, 0.5], ["Cu", "4i", 0.3976, 0, 0.9302], ["Br", "4i", 0.1244, 0, 0.7466], ["Br", "4i", 0.3709, 0, 0.2442], ["Br", "8j", 0.1275, 0.2513, 0.2509]], "relaxed_in": "r²SCAN+rVV10", "starting_structure": "a calculated one from the Alexandria database"}, "values": {"electron_mass_mₑ": 0.56, "electron_masses_by_direction_mₑ": {"along b": 0.38, "along [10−1]": 0.67, "at 23° from the normal to the ab plane": 0.79}, "electron_mass_within_layers_mₑ": 0.5, "electron_density_of_states_mass_mₑ": 0.55, "effective_density_of_conduction_states_at_300_K_per_cm3": 1e+19, "conduction_bottom_at": "Γ", "distance_to_the_next_conduction_band_eV": 0.72, "hole_mass_mₑ": 22, "hole_masses_by_direction_mₑ": {"along b": 13, "at 2° from a": 20, "at 2° from the normal to the ab plane": "over 50"}, "hole_mass_within_layers_mₑ": 21, "hole_density_of_states_mass_mₑ": 20, "effective_density_of_valence_states_at_300_K_per_cm3": 2.2e+21, "valence_top_at": "zone-boundary point k = (1, 0, 0)", "distance_to_the_next_valence_band_eV": 0.0}, "ground_state": {"method": "r²SCAN+rVV10", "program": "dft", "energy_above_hull_meV_per_atom": 31, "magnetic_order": "none"}, "notes_on_the_results": {"notes": ["Holes, whose edge lies at the zone-boundary point k = (1, 0, 0): 13.1 mₑ along b, 20.1 at 2° from a and 74 at 2° from the normal to the ab plane, with a harmonic mean of 21.5. Within the layers the mass runs from 13.1 mₑ along b to 58 along c, with a harmonic mean of 21.4, or 20.8 with the heavier counted as 50. Their density-of-states mass, with all bands and valleys, is 19.8 mₑ. At the edge's own wavevector, the next band lies 0.07 eV lower. Among the states within 0.1 eV of the edge, that vertical distance falls to zero."]}, "run_times": {"this_property": ["r²SCAN+rVV10 single point with band energies, 5 runs (13 atoms, 30 k-points): from 11 s (bands at 46 k-points) to 22 s (bands at 320 k-points) on 16 vCPUs (Intel Xeon), summing to 89 s.", "r²SCAN+rVV10 single point with band energies (13 atoms, 30 k-points, bands at 1 k-point): 11 s on 4 vCPUs (Intel Xeon).", "BoltzTraP2, band interpolation and Boltzmann transport (13 atoms, 8 bands, 406 irreducible k-points): 6 s on 4 vCPUs (AMD EPYC).", "Together these used 25 vCPU-minutes."]}}